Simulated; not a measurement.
{"formula": "Ba10N5ICl4", "space_group": "R-3m", "property": "relaxed structure and formation energy", "method": {"name": "r²SCAN+rVV10", "program": "dft"}, "notes": ["A learned potential took the relaxation's first steps, and DFT finished it. No distortion of lower symmetry was looked for, except any that an order of spins or orbitals brings, so the crystal may be unstable against one.", "The values with spin–orbit coupling rest on a further run, with no atom moved. All the others leave it out.", "The hull is built from a list of measured and predicted phases of these elements, in the same method. Most of those were relaxed by a learned potential and then loosely by DFT, which in a few left the potential's cell as it was.", "A label such as Ba1 counts that element's sites, in the structure's order.", "The formation energy is relative to bcc Ba, N₂ molecules, solid I₂ and Cl₂ molecules.", "Our list of phases has no other structure of this formula, so none was compared.", "The gap in r²SCAN+rVV10 is typically 20 to 30% too narrow, by our tests."], "values": {"formation_energy_eV_per_atom": -1.592, "energy_above_hull_meV_per_atom": 1, "cohesive_energy_eV_per_atom": 4.24, "band_gap_eV": 1.18, "gap_is_direct": true, "least_direct_gap_eV": 1.18, "density_g_per_cm3": 5.07, "volume_Å3_per_atom": 28.06, "magnetic_order": "none", "formation_energy_with_spin_orbit_eV_per_atom": -1.591, "band_gap_with_spin_orbit_eV": 1.17, "least_direct_gap_with_spin_orbit_eV": 1.17, "dimensions_of_bonding": 3, "is_polar": false, "nearest_neighbours_Å": {"Ba–N": 2.78, "Ba–Cl": 3.31, "Ba–I": 3.61}, "neighbours": {"Ba1, Ba3, Ba4 and Ba5": "3 N at 2.78 Å and 3 Cl at 3.31 Å [BaN₃Cl₃ octahedron, angles 77 to 95°]", "Ba2": "3 N at 2.78 Å and 3 I at 3.61 Å [BaN₃I₃ octahedron, angles 69 to 97°]", "N1, N2 and N3": "6 Ba at 2.78 Å", "I": "6 Ba at 3.61 Å", "Cl1 and Cl2": "6 Ba at 3.31 Å"}, "shortest_distances_of_other_pairs_Å": {"Ba–Ba": 3.77}, "lowest_mixture_of_other_formulas": [{"formula": "Ba2NCl", "space_group": "R-3m", "share_of_atoms": 0.8, "formation_energy_eV_per_atom": -1.664, "structure_is_from": "the Materials Project"}, {"formula": "Ba2NI", "space_group": "R-3m", "share_of_atoms": 0.2, "formation_energy_eV_per_atom": -1.312, "structure_is_by_analogy": true}], "energy_above_that_mixture_meV_per_atom": 1}, "structure": {"cell": {"a": 4.097, "c": 115.808}, "sites": [["Ba", "6c", 0, 0, 0.0526], ["Ba", "6c", 0, 0, 0.1431], ["Ba", "6c", 0, 0, 0.2554], ["Ba", "6c", 0, 0, 0.346], ["Ba", "6c", 0, 0, 0.4511], ["N", "3a", 0, 0, 0], ["N", "6c", 0, 0, 0.2029], ["N", "6c", 0, 0, 0.3986], ["I", "3b", 0, 0, 0.5], ["Cl", "6c", 0, 0, 0.0978], ["Cl", "6c", 0, 0, 0.3007]], "relaxed_in": "r²SCAN+rVV10", "before_relaxation": {"source": "a guess, made by putting other elements into another crystal's structure, and relaxing or resizing it with learned potentials", "space_group": "R-3m", "cell": {"a": 4.141, "c": 115.739}, "sites": [["Ba", "6c", 0, 0, 0.0526], ["Ba", "6c", 0, 0, 0.1433], ["Ba", "6c", 0, 0, 0.2554], ["Ba", "6c", 0, 0, 0.3459], ["Ba", "6c", 0, 0, 0.4514], ["N", "3a", 0, 0, 0], ["N", "6c", 0, 0, 0.2027], ["N", "6c", 0, 0, 0.3986], ["I", "3b", 0, 0, 0.5], ["Cl", "6c", 0, 0, 0.098], ["Cl", "6c", 0, 0, 0.3007]]}}, "notes_on_the_results": {"notes": ["Through their 3 N and 3 Cl, Ba1 and Ba3 to Ba5 each share edges with 12 Ba, and corners with 6 Ba (Ba–N/Cl–Ba 180°). Through its 3 N and 3 I, Ba2 shares edges with 12 Ba, and corners with 6 Ba (Ba–N/I–Ba 180°).", "The relaxed crystal is itself among the listed phases, one built by analogy with a form of Ba₁₀N₅BrCl₄.", "No moments survive from a start with parallel spins.", "The band gap is direct, at the zone-boundary point k = (0, 0.5, 1). Here k is in the reciprocal axes of the conventional cell."], "on_the_method": {"known_error": "On compounds with a large volume per atom in our tests, it missed measured formation enthalpies by 0.06 eV per atom and volumes by 1.7% on average. Its competing phases and elements may have used any of our builds. Put on one zero, their energies agreed within 0.13 meV per atom in nine of ten, but about one magnetic run in fifty ended in another state."}}, "run_times": {"relaxation_and_ground_state": ["The learned potential PET-MAD, first guess at the structure, which DFT may not use (20 atoms): 9 s on 4 vCPUs (AMD EPYC).", "r²SCAN+rVV10 single point, 2 runs (20 atoms): 7 s (100 k-points) and 9 s (49 k-points, spin-polarised) on 16 vCPUs (AMD EPYC).", "r²SCAN+rVV10 single point (20 atoms, 25 k-points): 17 s on 4 vCPUs (Intel Xeon).", "r²SCAN+rVV10 relaxation (20 atoms, 49 k-points, 5 steps): 13 s on 16 vCPUs (AMD EPYC).", "r²SCAN+rVV10 single point with band energies, 2 runs (20 atoms, 49 k-points): 10 s (bands at 5 k-points) and 17 s (bands at 19 k-points) on 16 vCPUs (Intel Xeon).", "r²SCAN+rVV10+SOC single point with band energies (20 atoms, 25 k-points, bands at 8 k-points): 13 s on 16 vCPUs (AMD EPYC).", "Together these used 20 vCPU-minutes."]}}